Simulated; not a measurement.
{"material": "A free film of non-polar orthorhombic (Pbcn) Hf0.5Zr0.5O2 with (010) faces, 5 layers of cations thick, at its crystal's own lattice, bare", "series": ["A free film of Hf0.5Zr0.5O2 with faces that come from the fluorite cube's {100}, 5 layers of cations thick, at its crystal's own lattice, bare. What changes is the phase and its face.", "A free film of non-polar orthorhombic (Pbcn) Hf0.5Zr0.5O2 with (010) faces, at its crystal's own lattice, bare. What changes is the thickness.", "A free film of a compound in the phase non-polar orthorhombic (Pbcn) with (010) faces, 5 layers of cations thick, at its crystal's own lattice, bare. What changes is the compound."], "method": "Plane-wave PAW DFT in VASP 6.6.1, with static nuclei and a 600 eV cutoff, on a neutral periodic film of Zr5Hf5O20 with 14 Å of vacuum and a dipole correction. It was cut from the crystal's r²SCAN+rVV10 structure (indexed on a cell of 4.949, 5.694 and 5.209 Å at 90.0°, 90.0° and 90.0°), with a face of 4.949 × 5.209 Å at 90.0°. Hf and Zr fill alternate planes, which cross the film. Energies are on a 2×2 k-mesh that is shifted off Γ. Levels are on a 2×2 one with Γ, which can miss a band's edge, and so are HSE06's energies, as differences from r²SCAN+rVV10's. One-shot HSE06 is HSE06's energy and levels on r²SCAN+rVV10's orbitals, without self-consistency. There is no vibrational energy, substrate or electrode. The learned potential PET-MAD, with an electrostatic term of ours, relaxed 719 arrangements of a face on 2 cuts between the layers of cations, with the inside held, and then 14 whole films. It also relaxed 2 starts made from the forms that like films take at another thickness or strain, in a smaller cell or in a like compound, or from its own with Hf and Zr exchanged. With steps from PET-MAD, r²SCAN+rVV10 relaxed 2 structures, and this is the lowest that keeps the phase. The others ended +0.10 eV from it. No larger cell was searched, and no other phase unless this film or a like one fell into it. Every atom was free, with no symmetry. The other functionals' values are single points on that structure and on its crystal's. By our own marks, a film keeps its phase if at most a twentieth of its middle layers' bonds break, as few are new, and as vectors they lie within 0.35 Å of the crystal's on average. A bond that moves by over 1.2 Å counts as broken.", "known_errors": ["r²SCAN+rVV10's bare surface energies, as means over Wulff shapes, against 17 measured on oxides, nearly all by calorimetry on powders: 28% off on average (our mark is 25%), and 7 are too large in size; the changes between them are 79% off (mark 50%), and 37 of 49 go the right way. This missed our marks. The measurements disagree too: monoclinic ZrO2 has 3.45 J/m² by its heat of solution (Radha et al., 2009), and 1.93 by that of adsorbing water (Drazin and Castro, 2015).", "r²SCAN+rVV10's shifts of the outer atoms, against 18 from diffraction on TiO2, Al2O3, MgO and ZnO: 64% off on average (our mark is 40%), and 12 are too large in size; 16 of 18 have the right sign. This missed our marks.", "The crystals' ionisation energies in HSE06, one-shot or self-consistent, against 9 from photoemission on oxides and GaN: 7% off on average (our mark is 10%), and 3 are too large in size; the changes between them are 71% off (mark 50%), and 24 of 27 go the right way. This missed our marks.", "A search with twice the effort, from another seed, found a lower form, by over 0.02 J/m², in 0 of 40 bare films that keep their phase. The largest gain was 0.00 J/m², or 0% of their mean surface energy.", "The records give the forms so found, but a film with no such start may have missed as much.", "In PBEsol, Quantum ESPRESSO's energies for each area differ from VASP's by 1.1% on average, in 82 of our bare films.", "On average over the 306 of our bare Hf0.5Zr0.5O2 films that had both, one-shot HSE06 differs from self-consistent HSE06 by 0.2% in the energy for each area, +0.05 eV (+0.6%) in the ionisation energy and +0.13 eV (+2.4%) in the gap."], "thickness_at_the_crystal's_density_nm": 1.42, "r²SCAN+rVV10_phase": "Of the 24 bonds that its middle has as cut, it has broken 0, and it has made 0 new. As vectors they lie 0.04 Å from the crystal's. The coordination there is 5.8. So it keeps its phase.", "energies": {"about": "The film's energy over that of its crystal, for the area of its two faces, so it's their mean.", "surface_energy_J_per_m2": {"r²SCAN+rVV10": 1.595, "r²SCAN": 1.391, "PBEsol": 1.299, "LDA": 1.508, "one-shot HSE06": 1.302, "HSE06": 1.301, "spread_as_percent_of_the_main_value": 19}, "the_compound's_usual_phase": "monoclinic (P2₁/c)", "the_film's_energy_over_that_phase's_crystal_meV_per_cation": {"r²SCAN+rVV10": 645.1, "r²SCAN": 555.2, "PBEsol": 564.2, "LDA": 679.7, "one-shot HSE06": 501.2, "HSE06": 502.7}, "its_own_crystal's_part_of_that_meV_per_cation": {"r²SCAN+rVV10": 131.9, "r²SCAN": 107.4, "PBEsol": 146.2, "LDA": 194.4, "one-shot HSE06": 82.2, "HSE06": 84.1}}, "r²SCAN+rVV10_stress": {"about": "The film's stress beyond its crystal's, as the mean of its two faces. It's positive where a face would shrink, and x is along the cell's first axis.", "surface_stress_N_per_m": {"xx": 1.16, "yy": 3.28, "xy": 0.25}}, "levels_eV": {"the_top's_vacuum_over_the_bottom's": {"r²SCAN+rVV10": 0.22, "r²SCAN": 0.23, "PBEsol": 0.21, "LDA": 0.2, "HSE06": 0.23}, "about_the_edges": "Against the vacuum beside each face. The film's own edges are its last filled and first empty levels, wherever in the film they lie. The crystal's edges are those of the bulk, placed by the mean potential at the middle layers' cations, so they leave out surface states and confinement.", "the_film's_own_edges": {"r²SCAN+rVV10": {"top": {"ionisation_energy": 7.25, "electron_affinity": 3.03}, "bottom": {"ionisation_energy": 7.02, "electron_affinity": 2.8}, "gap": 4.23}, "one-shot HSE06": {"top": {"ionisation_energy": 8.02, "electron_affinity": 2.57}, "bottom": {"ionisation_energy": 7.8, "electron_affinity": 2.34}, "gap": 5.45}, "HSE06": {"top": {"ionisation_energy": 7.97, "electron_affinity": 2.63}, "bottom": {"ionisation_energy": 7.75, "electron_affinity": 2.4}, "gap": 5.34}}, "the_crystal's_edges": {"r²SCAN+rVV10": {"top": {"ionisation_energy": 7.97, "electron_affinity": 2.77}, "bottom": {"ionisation_energy": 7.74, "electron_affinity": 2.55}, "gap": 5.19}, "one-shot HSE06": {"top": {"ionisation_energy": 8.73, "electron_affinity": 2.31}, "bottom": {"ionisation_energy": 8.5, "electron_affinity": 2.08}, "gap": 6.42}, "HSE06": {"top": {"ionisation_energy": 8.71, "electron_affinity": 2.4}, "bottom": {"ionisation_energy": 8.48, "electron_affinity": 2.17}, "gap": 6.31}}}, "r²SCAN+rVV10_structure": {"about": "Coordinations are Hoppe's effective ones, with their weighted bond lengths. An anion's charge is Bader's, with its hydrogens'. A face's anions are those down to 1.2 Å under its outer layer of cations. As cut, each layer has cations at more than one height, and the spacings are between the layers' mean heights, not between single planes.", "space_group_within_0.05_A": "P2", "its_cut_leaves_two_like_faces": true, "the_crystal": {"coordination": 5.8, "bond_A": 2.089, "bader_charge_e": 2.68, "anions": ["8 O on 3 cations at 2.10 Å, -1.34 e"]}, "layers_of_cations_from_the_top": {"coordination": [4.7, 5.7, 5.8, 5.7, 4.8], "bond_A": [2.042, 2.088, 2.089, 2.088, 2.044], "bader_charge_e": [2.6, 2.67, 2.68, 2.67, 2.6]}, "spacings_between_them_A": [2.796, 2.832, 2.832, 2.773], "their_changes_from_the_crystal's_percent": [-1.8, -0.5, -0.5, -2.6], "each_face's_anions_and_any_foreign_ones_inside": {"top": ["2 O on 2 cations at 2.02 Å, -1.28 e", "2 O on 3 cations at 2.09 Å, -1.32 e"], "bottom": ["2 O on 2 cations at 2.02 Å, -1.28 e", "2 O on 3 cations at 2.08 Å, -1.32 e"]}, "cell_A": [[4.949, 0.0, 0.0], [0.0, 5.209, 0.0], [0.0, 0.0, 27.0]], "fractional_positions": {"O": "0.2525 0.5273 0.7405; 0.7473 0.9672 0.7405; 0.2303 0.0545 0.6774; 0.7702 0.4394 0.6773; 0.2319 0.5633 0.6368; 0.7693 0.9300 0.6367; 0.2748 0.0653 0.5732; 0.7257 0.4272 0.5732; 0.2708 0.5686 0.5317; 0.7295 0.9236 0.5316; 0.7746 0.4266 0.4681; 0.2266 0.0652 0.4680; 0.2296 0.5677 0.4268; 0.7714 0.9243 0.4268; 0.7291 0.4336 0.3628; 0.2713 0.0592 0.3627; 0.7311 0.9402 0.3231; 0.2698 0.5532 0.3231; 0.7536 0.4679 0.2595; 0.2481 0.0262 0.2595", "Zr": "0.4999 0.2475 0.7161; 0.0006 0.2469 0.6168; 0.5002 0.2462 0.5125; 0.0003 0.2462 0.4068; 0.0008 0.7473 0.2843", "Hf": "0.9999 0.7472 0.7001; 0.5005 0.7464 0.5923; 0.0004 0.7461 0.4868; 0.5002 0.7465 0.3828; 0.5008 0.2469 0.2998"}}, "run_times": ["a crystal's r²SCAN+rVV10 relaxation in VASP, with steps from PET-MAD, 2 runs (12 atoms): 255 to 406 s each on 16 vCPUs (AMD EPYC).", "a search of the faces with the learned potential PET-MAD, 2 runs (30 atoms): 238 to 354 s each on 16 vCPUs (AMD EPYC).", "a film's r²SCAN+rVV10 relaxation in VASP, with steps from PET-MAD, 2 runs (30 atoms): 313 to 1,217 s each on 16 vCPUs (AMD EPYC).", "relaxations with the learned potential PET-MAD (30 atoms): 29 s on 8 vCPUs (AMD EPYC).", "a film's single points in VASP, in r²SCAN+rVV10, r²SCAN, PBEsol and the LDA, with Bader's charges by critic2 (30 atoms): 715 s on 16 vCPUs (AMD EPYC).", "a film's one-shot HSE06 single point in VASP, after one in r²SCAN+rVV10 (30 atoms): 229 s on 16 vCPUs (AMD EPYC).", "a film's HSE06 single point in VASP, after one in r²SCAN+rVV10 (30 atoms): 2,698 s on 16 vCPUs (Intel Xeon).", "a crystal's single points in VASP, in r²SCAN+rVV10, r²SCAN, PBEsol and the LDA, with Bader's charges by critic2 (12 atoms): 136 s on 8 vCPUs (Intel Xeon).", "a crystal's one-shot HSE06 single point in VASP, after one in r²SCAN+rVV10, 3 runs (12 atoms): 123 to 210 s each on 8 vCPUs (AMD EPYC).", "a crystal's HSE06 single point in VASP, after one in r²SCAN+rVV10 (12 atoms): 802 s on 16 vCPUs (AMD EPYC).", "a crystal's single points in VASP, in r²SCAN+rVV10, r²SCAN, PBEsol and the LDA, with Bader's charges by critic2, 2 runs (12 atoms): 199 to 322 s each on 16 vCPUs (AMD EPYC, Intel Xeon).", "a crystal's HSE06 single point in VASP, after one in r²SCAN+rVV10, 2 runs (12 atoms): 631 to 929 s each on 32 vCPUs (AMD EPYC, Intel Xeon)."]}